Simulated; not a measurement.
{"film": "TiSi", "face": "TiSi(210)", "precursor": "Ti(N(CH3)2)3Cp", "co_reactants": ["SiH3Cl"], "abbreviations": {"CpH": "cyclopentadiene, C5H6", "Cp": "cyclopentadienyl, C5H5"}, "about": "A calculated cycle of thermal atomic layer deposition (ALD), in growth on one face of the film itself, so it says nothing of nucleation on another material. Its values are calculated, and use a measurement only where they say so. The precursor and the process may never have been tried, and volatility wasn't calculated. * marks an adsorbed species, (g) a gas and (s) a solid. Formulas show which atoms are joined, and no multiple bonds.", "caveat": "In rev-vdW-DF2's tests of this slab with Cl, CO and an adatom, a finer k-mesh than the energies' moved an energy of adsorption by up to 0.005 eV (0.3%), a wider cell (where the site was the same) by 0.006 eV (0.4%), and more held layers by 0.03 eV (1.6%), where the percentages are of those energies' mean size.", "series": ["Thermal ALD on TiSi(210) with SiH3Cl, in which the metal's precursor changes", "Thermal ALD on TiSi(210) from Ti(N(CH3)2)3Cp, in which the co-reactant changes", "Thermal ALD from Ti(N(CH3)2)3Cp and SiH3Cl, in which the film or its face changes"], "conditions": "Ti(N(CH3)2)3Cp at 10 Pa for 2 s, then SiH3Cl at 100 Pa for 10 s, each followed by 5 s in vacuum.", "method": {"slab": "The slab was cut from the crystal at rev-vdW-DF2's lattice (a = 6.520, b = 3.632, c = 4.994 Å), and is 8.2 Å thick, with its lowest 56% of atoms held and Si outermost. In rev-vdW-DF2 it had the lowest surface energy of 38 endings of 9 low-index faces that aren't polar, each in its smallest cell, at chemical potentials midway between those of the film's equilibria with its two neighbouring solids.", "dft": "Plane-wave PAW DFT in our DFT code. Each adsorbed fragment and each step was calculated alone on a slab about 11 to 14 Å wide. Learned potentials proposed poses and paths, and rev-vdW-DF2 gave the structures and the adsorbates' harmonic vibrations. r²SCAN+rVV10, optB88-vdW and RPBE are single points on those. optB88-vdW is close kin to rev-vdW-DF2, so their agreement shows little. RPBE has no dispersion, and can leave a molecule unbound on those structures, which acts as a false barrier to its landing, so its kinetics means little for bulky precursors.", "network": "The steps were listed by rule: the loss of each ligand, the scissions of small fragments, chosen transfers of H and of ligands, and the ways to volatile products. A step outside that list may be faster. A metal complex or silane that any of our cycles doses is taken only in the pose in which it lands, even where a step makes it on the face. Some have a form that is lower by 0.2 to about 2 eV, so such a step can be far too slow. A larger ligand breaks down only by the one or two routes that a rough search with the learned potential PET-MAD found easiest, and takes H in one order. That choice matters: for one Ru precursor, adding other cycles' carbon fragments cut the growth 7 to 600 times, and the precursor's own deposition thousands of times.", "rates": "Harmonic transition-state theory, on the adsorbates' own modes less a saddle's lowest, with those under 50 cm⁻¹ raised to that, and ideal gases with their full entropy. There's no tunnelling, and equivalent paths count once. Diffusion and a molecule's landing in its adsorbed state are assumed to have no barrier. An atom joins or leaves a solid, with no barrier, as a bare adatom. On a flat face a lone one usually lies well above the solid, so the last ligand may leave more easily at a real step or island. A metal atom can also do so with one of the face's O, as at a kink, and in a further run with one halogen. Either can give etching, which may or may not be real. Where DFT's layers of a compound film's own elements, or of Al or Zn, gather into islands, atoms also pass straight between those and the solids, which can speed etching as well as growth, though a step's values are a lone adatom's. Other atoms first have to leave theirs.", "simulation": "Our own mean-field rate equations, with 15 sites a nm² and nothing fitted to measurements, ran from the clean face for up to 100 cycles. Residues can go on building up for thousands, so even a growth that isn't marked as still changing may later fall, or stop. By-products never return, one with a metal, Si or B but no C or H leaves no faster than its vapour pressure in that functional allows (where it isn't also a reactant, and the calculated solids and 100 Pa of O2 can make it up; RPBE's is often many powers of ten above the others', and can give false etching), and the face keeps its structure. In a cycle, residues stay on top and block the face, and a solid that their chemical potentials favour is only noted. The precursor was also run by itself, on the steps that all its cycles on this face share, and once more with its metal's carbides, nitrides, oxides and phosphides free to grow and one atomic layer of the film within reach. Any carbon of its own can also become graphite, with no barrier, in a third such run, and in no other. In those three its own O, and its N except on a nitride, are crowded as its other fragments are. No other solid has a surface of its own, so the model can miss the growth of an oxide that ends a real window. The cycles ended sooner only where they repeated exactly, or were very slow to integrate. Any others are marked as still changing if their deposit varied by over 5% plus 0.005 atoms a nm² in the last 30, unless they swing. A swing's mean can depend on the time steps. The metal and each calculated compound of the film's two elements can grow, with no barrier to nucleation or to mixing, though a bare metal atom reaches a compound only through its pure solid, and one atomic layer of the earlier film can react in each cycle, or in the whole of a reactant's run by itself. Many windows rest on that depth. Si or B that nothing takes up stays adsorbed, so its dose limits itself by assumption. Bare foreign adatoms that are under 1e-20 a site name no solid, unless the face also holds islands of them, or bare carbon chains.", "crowding": "A fragment's binding weakens as in DFT's layers of it, or of one with the same two or more atoms other than H, and steeply beyond the densest, which a small cell can make too sharp for a large ligand. Any other, and NH3, is raised by the layer's spreading pressure times its van der Waals footprint, and if it's volatile by at most its binding. Any attraction in DFT's layers is left out, unless single atoms gather into islands. A gas with a calculated vapour pressure counts as volatile above 1e-4 Pa, a sharp switch that can itself start or stop the growth. Only this cycle's own layers lend their curves, so another cycle on this face may crowd the same fragment differently. A molecule that may lie on top of the layer takes almost no room, so one that evaporates slowly can pile up past a layer. A metal complex's saddle is raised as its reactants are, and any other by the mean of its two sides. There are no hydrogen bonds between unlike species, so NH3 and H2O are hindered too much. In 5678 of our rev-vdW-DF2 calculations of a fragment or a saddle in a layer of another, made after this rule was chosen, the mean rise was 0.52 eV, and 0.80 eV by this rule, whose mean error was 0.50 eV (77% of the rises' mean size). 40% of those layers were of O, CO, Cl or F, and 75% on pure metals. A full layer can jam, since a step's products need their whole size in it, which can give a false lack of growth. Growth can be very sensitive to those sizes: making one residue 7% smaller cut one cycle's a hundredfold, and giving fragments that differ only in H their own sizes, in place of one, moved some onsets by over 200 K, in several functionals alike. The model also assumes that H crowds only H, that bare metal atoms crowd only each other, that a co-reactant's own O, N, halogen, Si, B, Al or Zn species crowd only each other (but for O beside a halide or oxide precursor), and that all the rest crowd each other. In DFT's layers those groups do crowd each other. The assumption stands in for a real layer's defects and for reactions on top of it, so the groups' amounts can add up to more than a real face holds. One further run has a single group. Where a layer was calculated in two cells, and its lone fragment binds more strongly in the wider one than in the narrower, that gain is left out, as is any smaller repulsion."}, "checks_against_measurements": ["This model missed our pass mark against published processes (70% of each outcome right, and temperatures within 50 K, better than guessing their median and 75% in order). So did an earlier version, whose cases guided its changes. It ran at its own doses, on flat faces, and is fitted to no case, but wasn't built blind to any. Growth counted, self-limited or not, at any temperature that the paper tried, unless one foreign solid stayed favoured. The figures are rev-vdW-DF2's. Its new cases are too few for a pass. Of 6 processes that grew the metal, it grew it in 3, but all of those are just old cases with one more dose. In 6 that grew an oxide or a nitride, it grew no metal, but nothing else either. For 7 precursors, its temperatures of decomposition were a mean 219 K from the published ones (42% of the absolute temperature; +162 K with its sign), or 120 K (23%; +40 K) if their carbon can become graphite, against 85 K for guessing their median. Many of the published ones are only upper bounds, and one is disputed. On the old cases, which are no test of the changes, it grew the metal in 19 of the 24 that did (RPBE in 4, and rev-vdW-DF2 in 2 if every adsorbate crowds every other), and wrongly in 3 of the 11 that didn't. It was off by 78 K (16%; +58 K) in 18 lowest reported temperatures of growth, against 47 K for guessing, and by 267 K (50%; +255 K) in 8 of decomposition, or 126 K (24%; +37 K) with graphite, against 86 K. Temperatures outside 50 to 650 °C count as those ends, and without graphite 9 of the 15 precursors didn't decompose below 650 °C. Most of the processes that grew the metal burn the ligands of Ru, Rh or Ir, and none confirms the model's growth from a chloride, or of a silicide or an aluminide.", "The model also missed our pass mark on published processes for Co, Cu, Ni, Pt, W and four nitrides, with no silicide or aluminide among them. They were listed beforehand, but the model was then changed after runs on closely related cycles, and a few weren't calculated. In rev-vdW-DF2 it grew the metal in 13 of 15 that did (7 if every adsorbate crowds every other, and 4 in RPBE), though two of those were only a Cu precursor's own decomposition. The count stayed at 13 until more of nitrogen's steps were added, which made it 14, but that came after these results had been seen, so the gain is no test. It grew the metal in just 2 of 12 more that had been set aside as poorer tests. It grew a conducting nitride in 2 of 10 that did, and only from 450 °C. Of 28 that gave an oxide, another nitride or nothing, it wrongly grew the conductor in 11 (4 with that crowding), and nothing in 14. With O₂ or O₃ as the only co-reactant, all 12 processes of Co, Cu, Ni and W really gave oxides, but it gave the metal in 7. It was off by a mean 122 K (23% of the absolute temperature; +89 K with its sign) in 11 lowest reported temperatures of growth, most of all on the nitrides, against 79 K for guessing their median. In 11 temperatures of decomposition, many only bounds and none on Cu or Ni, it was off by 264 K (51%; +264 K), or 135 K (26%; +84 K) with graphite, against 66 K. Those figures count as 650 °C the 2 that didn't grow below that, and the 7 that didn't decompose (1 with graphite).", "Against the tabulated enthalpies of 26 whole reactions of 12 precursors (halides, carbonyls and RuO₄), for each molecule of precursor, the mean absolute error was 1.57 eV (47% of the mean size) in rev-vdW-DF2, 1.59 (47%) in r²SCAN+rVV10, 1.94 (57%) in optB88-vdW and 1.76 (52%) in RPBE. Every one was too far uphill in every method, so the methods' spread doesn't show this error. VASP repeated three of them in all but RPBE, and was a further 0.05 to 0.36 eV uphill (2% to 13% of the error). In rev-vdW-DF2, 93 differences between them of over 0.3 eV (5.1 on average) were 15% off, and 95% had the right sign. So rev-vdW-DF2 missed our pass mark (0.5 eV and 15%). For 3 that burn two precursors' ligands, the mean absolute error was 5.53 eV (8.9% of the mean size) in rev-vdW-DF2, 4.46 (7.1%) in r²SCAN+rVV10, 5.67 (9.1%) in optB88-vdW and 4.88 (7.8%) in RPBE. So rev-vdW-DF2 missed our pass mark (the same).", "Against 15 barriers of small molecules on Ru, Rh, Ir and NiAl, derived from measurements (three are those of functionals that match molecular beams, one of them RPBE), the mean absolute error was 0.41 eV (46% of the mean size) in rev-vdW-DF2, 0.50 (55%) in r²SCAN+rVV10, 0.35 (39%) in optB88-vdW and 0.16 (18%) in RPBE. On average rev-vdW-DF2 put the 7 from the gas 0.56 eV (77%) too low, the 5 splittings on the surface 0.29 eV (31%) too low and the 3 recombinations 0.28 eV (22%) too high. In rev-vdW-DF2, 29 differences between them of over 0.2 eV (0.87 on average) were 58% off, and 86% had the right sign. So rev-vdW-DF2 missed our pass mark (0.2 eV and 25%, with differences under 50% off and 85% right in sign). RPBE met it. Trends between faces are barely tested. No measured case had a halogen, a precursor or a large ligand, or was on Mo or a silicide.", "Against 9 binding energies of H, O and small molecules on Ru, Rh and Ir, derived from measurements, the mean absolute error was 0.33 eV (29% of the mean size) in rev-vdW-DF2, 0.49 (43%) in r²SCAN+rVV10, 0.33 (29%) in optB88-vdW and 0.29 (25%) in RPBE. In rev-vdW-DF2, all of them were too strong. RPBE's error is mostly that of NH₃ and two alkanes, which it binds too weakly or not at all. In rev-vdW-DF2, 7 differences between them of over 0.2 eV (0.61 on average) were 25% off, and 100% had the right sign. So rev-vdW-DF2 missed our pass mark (0.2 eV and 25%, with differences under 50% off and 85% right in sign). Trends between faces are barely tested. No measured case had a halogen, a precursor or a large ligand, or was on Mo or a compound."], "this_network": {"fragments": 111, "steps": {"with a saddle": 159, "with an estimated top": 7, "dropped, since a fragment of theirs falls apart by itself": 1}, "layers": 20}, "how_steps_are_given": "Each functional's list is the reaction energy and the barrier (electronic, in eV), and log10 of the rate constant per second at 200, 300 and 400 °C. All are for the bare face, and count from reactants that lie apart, so crowding changes them. A rate is the constant times each reactant's coverage, and a landing's is for one site at its dose's pressure. The bonds and the prefactor are rev-vdW-DF2's, and the prefactor goes with the electronic barrier at 300 °C. The lists of fastest steps rank only scissions, chosen transfers and desorption, and not additions or most other reverse steps, which may be faster.", "cycle": {"simulation": "rev-vdW-DF2's at 400 °C", "outcome": "no growth of TiSi, with solid SiC favoured", "route": "A closed route for one unit of film, which doesn't run at any useful rate. It's pieced together from the commonest steps in any of that simulation's cycles, with a preference for taking up a co-reactant and for ordinary by-products.", "net": {"reaction": "Ti(N(CH3)2)3Cp(g) + 2 SiH3Cl(g) → TiSi(s) + 3 CH3NCH2(g) + SiCl2(g) + 5/2 C2H4(g) + 2 H2(g)", "electronic energy, and free energy at 200, 300 and 400 °C with each gas at 1 bar, in eV": {"rev-vdW-DF2": [5.4, 1.09, 0.26, -0.57], "r²SCAN+rVV10": [6.18, 1.87, 1.04, 0.22], "optB88-vdW": [5.62, 1.31, 0.48, -0.34], "RPBE": [3.99, -0.33, -1.15, -1.98]}, "agreement": "The functionals disagree on the sign at 300 °C, where they differ by up to 2.19 eV, or 299% of its mean size.", "by_other_methods": {"about": "Enthalpy at 298 K, partly from measurement. The gases and the solid's free atoms are in each method, in Gaussians, with rev-vdW-DF2's vibrations. The atoms condense by their elements' measured enthalpies of sublimation (CRC Handbook, 2000), and a compound forms from its elements in rev-vdW-DF2. It has no spin–orbit coupling, whose lowering of a heavy atom would put deposition further downhill. No rate or simulation uses it. Against the tabulated enthalpies of 12 reductions of gaseous halides and oxides by H₂, the mean absolute error was 0.46 eV (20% of the mean size) in ωB97M-V, 0.55 (23%) in ωB97M(2) and 0.35 (15%) in CCSD(T). So ωB97M-V missed our pass mark (0.5 eV and 15%). On the 26 reactions by which the slabs' methods were checked, the mean absolute error was 0.72 eV (21% of the mean size) in ωB97M-V, 0.85 (25%) in ωB97M(2) and 0.32 (9.4%) in CCSD(T). On the 3 that burn ligands, the mean absolute error was 1.68 eV (2.7% of the mean size) in ωB97M-V, 1.68 (2.7%) in ωB97M(2) and 0.32 (2.1%) in CCSD(T) (on the 1 that gave a value). No scored case had Rh or Ir.", "enthalpy_at_25_°C_eV": {"CCSD(T)": 5.12, "ωB97M-V": 4.42, "ωB97M(2)": 5.1}}}, "doses": [{"dose": "Ti(N(CH3)2)3Cp", "sum": "Ti(N(CH3)2)3Cp(g) + 1/4 C2* + Si* → TiSi(s) + 3 CH3NCH2(g) + CHCHCHC* + 1/2 CHCHC* + 2 H2(g)", "steps": [{"step": "Ti(N(CH3)2)3Cp(g) → Ti(N(CH3)2)3(Cp)*", "rev-vdW-DF2": [-1.19, 0.0, 3.7, 3.7, 3.6], "r²SCAN+rVV10": [-1.27, 0.0, 3.7, 3.7, 3.6], "optB88-vdW": [-1.34, 0.0, 3.7, 3.7, 3.6], "RPBE": [0.47, 0.47, -8.3, -7.3, -6.5]}, {"step": "Ti(N(CH3)2)3(Cp)* → Ti(cyclo[CCHCHCHCH])(N(CH3)2)3* + H*", "rev-vdW-DF2": [-1.15, 0.47, 9.0, 9.6, 10.0], "r²SCAN+rVV10": [-1.1, 0.65, 7.0, 8.0, 8.6], "optB88-vdW": [-0.99, 0.58, 7.9, 8.7, 9.2], "RPBE": [-0.08, 1.29, 0.2, 2.3, 3.9], "bonds_at_the_saddle": "C–H 1.50 Å", "log10_prefactor": 13.7}, {"step": "Ti(cyclo[CCHCHCHCH])(N(CH3)2)3* → Ti(N(CH3)2)3* + cyclo[CCHCHCHCH]*", "rev-vdW-DF2": [-0.54, 0.95, 1.9, 3.7, 4.9], "r²SCAN+rVV10": [-0.56, 0.99, 1.5, 3.3, 4.6], "optB88-vdW": [-0.51, 0.95, 1.9, 3.7, 4.9], "RPBE": [-0.48, 0.86, 2.8, 4.4, 5.6], "bonds_at_the_saddle": "Ti–C 3.54 Å", "log10_prefactor": 12.0}, {"step": "Ti(N(CH3)2)3* → Ti(N(CH3)2)2* + N(CH3)2*", "rev-vdW-DF2": [0.4, 0.94, 4.4, 6.2, 7.4], "r²SCAN+rVV10": [0.5, 0.96, 4.3, 6.0, 7.3], "optB88-vdW": [0.51, 0.92, 4.6, 6.3, 7.5], "RPBE": [0.48, 0.66, 7.4, 8.6, 9.5], "bonds_at_the_saddle": "Ti–N 3.58 Å", "log10_prefactor": 14.5}, {"step": "Ti(N(CH3)2)2* → Ti(CH3NCH2)(N(CH3)2)* + H*", "rev-vdW-DF2": [0.11, 0.67, 7.0, 8.0, 8.8], "r²SCAN+rVV10": [0.1, 0.73, 6.3, 7.5, 8.3], "optB88-vdW": [0.11, 0.69, 6.7, 7.8, 8.6], "RPBE": [0.21, 0.76, 6.0, 7.2, 8.0], "bonds_at_the_saddle": "C–H 1.65 Å", "log10_prefactor": 13.9}, {"step": "Ti(CH3NCH2)(N(CH3)2)* → Ti(N(CH3)2)* + CH3NCH2*", "rev-vdW-DF2": [1.0, 1.34, -1.3, 1.2, 3.0], "r²SCAN+rVV10": [1.05, 1.42, -2.2, 0.4, 2.3], "optB88-vdW": [1.09, 1.32, -1.2, 1.3, 3.1], "RPBE": [1.13, 1.26, -0.5, 1.9, 3.5], "bonds_at_the_saddle": "Ti–N 3.58 Å", "log10_prefactor": 13.0}, {"step": "cyclo[CCHCHCHCH]* → CHCHCHCHC*", "rev-vdW-DF2": [0.34, 1.72, -4.0, -0.9, 1.2], "r²SCAN+rVV10": [0.31, 1.78, -4.6, -1.4, 0.8], "optB88-vdW": [0.35, 1.73, -4.1, -1.0, 1.2], "RPBE": [0.53, 1.82, -5.0, -1.8, 0.5], "bonds_at_the_saddle": "C–C 2.02 Å", "log10_prefactor": 14.2}, {"step": "CHCHCHCHC* → CHCHCHC* + CH*", "rev-vdW-DF2": [0.0, 1.21, 1.0, 3.2, 4.7], "r²SCAN+rVV10": [-0.05, 1.23, 0.8, 3.0, 4.5], "optB88-vdW": [0.01, 1.23, 0.8, 2.9, 4.5], "RPBE": [0.06, 1.28, 0.2, 2.5, 4.1], "bonds_at_the_saddle": "C–C 2.21 Å", "log10_prefactor": 13.8}, {"step": "Ti(N(CH3)2)* → Ti(CH3NCH2)* + H*", "rev-vdW-DF2": [0.21, 0.72, 5.8, 6.9, 7.6], "r²SCAN+rVV10": [0.34, 0.87, 4.3, 5.6, 6.6], "optB88-vdW": [0.29, 0.84, 4.6, 5.8, 6.8], "RPBE": [0.39, 0.89, 4.0, 5.4, 6.4], "bonds_at_the_saddle": "C–H 1.53 Å", "log10_prefactor": 13.2}, {"step": "Ti(CH3NCH2)* → Ti* + CH3NCH2*", "rev-vdW-DF2": [0.77, 1.25, 0.2, 2.4, 4.0], "r²SCAN+rVV10": [0.71, 1.2, 0.6, 2.8, 4.4], "optB88-vdW": [0.83, 1.24, 0.2, 2.5, 4.1], "RPBE": [0.93, 1.32, -0.6, 1.8, 3.5], "bonds_at_the_saddle": "Ti–N 3.20 Å", "log10_prefactor": 13.4}, {"step": "N(CH3)2* → CH3NCH2* + H*", "rev-vdW-DF2": [0.1, 0.96, 4.1, 5.6, 6.7], "r²SCAN+rVV10": [0.16, 1.05, 3.1, 4.8, 6.0], "optB88-vdW": [0.2, 1.04, 3.2, 4.9, 6.1], "RPBE": [0.38, 1.08, 2.8, 4.5, 5.8], "bonds_at_the_saddle": "C–H 1.74 Å", "log10_prefactor": 14.1}, {"step": "CH3NCH2* → CH3NCH2(g)", "times": "3", "rev-vdW-DF2": [1.72, 1.72, 0.3, 3.3, 5.5], "r²SCAN+rVV10": [1.78, 1.78, -0.3, 2.9, 5.1], "optB88-vdW": [1.66, 1.66, 1.0, 3.9, 6.0], "RPBE": [0.65, 0.65, 11.7, 12.8, 13.1], "log10_prefactor": 18.5}, {"step": "C2* → 2 C*", "times": "1/4", "note": "Its top isn't a converged saddle, but is held where a learned potential's was.", "rev-vdW-DF2": [0.84, 1.54, -2.5, 0.3, 2.2], "r²SCAN+rVV10": [1.05, 1.76, -4.9, -1.7, 0.6], "optB88-vdW": [0.7, 1.42, -1.2, 1.3, 3.1], "RPBE": [1.04, 1.62, -3.4, -0.4, 1.6], "log10_prefactor": 13.8}, {"step": "CH* + C* → CHC*", "times": "1/2", "rev-vdW-DF2": [-0.58, 0.5, 8.0, 8.8, 9.5], "r²SCAN+rVV10": [-0.63, 0.67, 6.1, 7.3, 8.2], "optB88-vdW": [-0.47, 0.52, 7.8, 8.7, 9.3], "RPBE": [0.53, 7.6, 8.5, 9.2], "bonds_at_the_saddle": "C–C 2.27 Å", "log10_prefactor": 13.2}, {"step": "CHC* + CH* → CHCHC*", "times": "1/2", "rev-vdW-DF2": [-0.64, 0.76, 4.7, 6.1, 7.1], "r²SCAN+rVV10": [-0.58, 0.85, 3.7, 5.3, 6.4], "optB88-vdW": [-0.61, 0.78, 4.5, 6.0, 7.0], "RPBE": [-0.66, 0.73, 5.1, 6.4, 7.4], "bonds_at_the_saddle": "C–C 2.10 Å", "log10_prefactor": 12.8}, {"step": "2 H* → H2*", "times": "2", "rev-vdW-DF2": [0.11, 0.74, 6.3, 7.6, 8.5], "r²SCAN+rVV10": [0.14, 0.79, 5.8, 7.2, 8.2], "optB88-vdW": [0.07, 0.74, 6.3, 7.6, 8.6], "RPBE": [-0.01, 0.69, 6.8, 8.0, 8.9], "bonds_at_the_saddle": "H–H 1.36 Å", "log10_prefactor": 14.1}, {"step": "H2* → H2(g)", "times": "2", "rev-vdW-DF2": [0.38, 0.38, 11.3, 11.9, 12.2], "r²SCAN+rVV10": [0.42, 0.42, 10.9, 11.5, 12.0], "optB88-vdW": [0.36, 0.36, 11.6, 12.1, 12.4], "RPBE": [0.17, 0.17, 13.0, 13.1, 13.1], "log10_prefactor": 15.2}, {"step": "Ti* → Ti(s)", "reaction_energy_eV": {"rev-vdW-DF2": -1.12, "r²SCAN+rVV10": -0.99, "optB88-vdW": -1.12, "RPBE": -1.08}}, {"step": "Ti(s) + Si* → TiSi(s)", "reaction_energy_eV": {"rev-vdW-DF2": -1.76, "r²SCAN+rVV10": -1.96, "optB88-vdW": -1.72, "RPBE": -1.75}}]}, {"dose": "SiH3Cl", "sum": "CHCHCHC* + 2 SiH3Cl(g) + 1/2 CHCHC* → SiCl2(g) + 5/2 C2H4(g) + 1/4 C2* + Si*", "steps": [{"step": "CHCHCHC* → CHCHC* + CH*", "rev-vdW-DF2": [0.58, 1.67, -3.8, -0.8, 1.3], "r²SCAN+rVV10": [0.54, 1.78, -5.0, -1.8, 0.5], "optB88-vdW": [0.54, 1.62, -3.3, -0.4, 1.7], "RPBE": [0.61, 1.73, -4.4, -1.3, 0.9], "bonds_at_the_saddle": "C–C 2.14 Å", "log10_prefactor": 13.9}, {"step": "SiH3Cl(g) → SiH3Cl*", "times": "2", "rev-vdW-DF2": [-1.45, 0.0, 5.0, 5.0, 4.9], "r²SCAN+rVV10": [-1.47, 0.0, 5.0, 5.0, 4.9], "optB88-vdW": [-1.34, 0.0, 5.0, 5.0, 4.9], "RPBE": [-0.52, 0.0, 5.0, 5.0, 4.7]}, {"step": "CHCHC* → CHC* + CH*", "times": "3/2", "rev-vdW-DF2": [0.64, 1.4, -0.9, 1.6, 3.3], "r²SCAN+rVV10": [0.58, 1.43, -1.3, 1.3, 3.1], "optB88-vdW": [0.61, 1.38, -0.8, 1.7, 3.4], "RPBE": [0.66, 1.38, -0.8, 1.7, 3.4], "bonds_at_the_saddle": "C–C 2.10 Å", "log10_prefactor": 13.9}, {"step": "SiH3Cl* → SiH2Cl* + H*", "times": "2", "rev-vdW-DF2": [0.0, 0.15, 12.5, 12.7, 12.8], "r²SCAN+rVV10": [0.03, 0.2, 12.0, 12.3, 12.5], "optB88-vdW": [-0.01, 0.16, 12.4, 12.6, 12.8], "RPBE": [0.03, 0.16, 12.4, 12.6, 12.8], "bonds_at_the_saddle": "Si–H 2.07 Å", "log10_prefactor": 14.0}, {"step": "SiH2Cl* → SiHCl* + H*", "times": "2", "rev-vdW-DF2": [0.09, 0.33, 10.3, 10.8, 11.2], "r²SCAN+rVV10": [0.1, 0.31, 10.4, 10.9, 11.3], "optB88-vdW": [0.12, 0.38, 9.7, 10.3, 10.8], "RPBE": [0.13, 0.32, 10.3, 10.8, 11.2], "bonds_at_the_saddle": "Si–H 2.03 Å", "log10_prefactor": 13.7}, {"step": "SiHCl* → SiH* + Cl*", "rev-vdW-DF2": [0.0, 0.05, 12.2, 12.3, 12.3], "r²SCAN+rVV10": [0.05, 0.15, 11.2, 11.4, 11.6], "optB88-vdW": [-0.03, 0.08, 12.0, 12.1, 12.2], "RPBE": [0.02, 0.18, 10.8, 11.2, 11.4], "bonds_at_the_saddle": "Si–Cl 2.88 Å", "log10_prefactor": 12.7}, {"step": "SiHCl* → SiCl* + H*", "rev-vdW-DF2": [0.17, 6.8, 8.0, 8.8], "r²SCAN+rVV10": [0.26, 0.71, 6.6, 7.8, 8.7], "optB88-vdW": [0.2, 0.74, 6.2, 7.5, 8.4], "RPBE": [0.29, 0.57, 8.0, 9.0, 9.7], "bonds_at_the_saddle": "Si–H 2.17 Å", "log10_prefactor": 14.0}, {"step": "SiCl* + Cl* → SiCl2*", "rev-vdW-DF2": [0.0, 0.14, 11.1, 11.4, 11.6], "r²SCAN+rVV10": [-0.02, 0.21, 10.4, 10.8, 11.1], "optB88-vdW": [0.06, 0.17, 10.8, 11.2, 11.4], "RPBE": [0.08, 0.26, 9.9, 10.4, 10.7], "bonds_at_the_saddle": "Cl–Si 2.88 Å", "log10_prefactor": 12.7}, {"step": "SiCl2* → SiCl2(g)", "rev-vdW-DF2": [2.48, 2.48, -8.4, -4.0, -1.0], "r²SCAN+rVV10": [2.62, 2.62, -10.0, -5.3, -2.1], "optB88-vdW": [2.42, 2.42, -7.8, -3.5, -0.5], "RPBE": [1.47, 1.47, 2.3, 4.8, 6.5], "log10_prefactor": 17.7}, {"step": "SiH* → Si* + H*", "rev-vdW-DF2": [-0.08, 0.28, 10.8, 11.2, 11.5], "r²SCAN+rVV10": [-0.12, 0.32, 10.4, 10.9, 11.3], "optB88-vdW": [-0.01, 0.36, 9.9, 10.5, 10.9], "RPBE": [-0.06, 0.32, 10.3, 10.8, 11.2], "bonds_at_the_saddle": "Si–H 2.03 Å", "log10_prefactor": 13.7}, {"step": "CHC* → C2* + H*", "times": "3/2", "rev-vdW-DF2": [0.46, 1.13, 2.4, 4.3, 5.6], "r²SCAN+rVV10": [0.48, 1.2, 1.7, 3.7, 5.1], "optB88-vdW": [0.48, 1.19, 1.8, 3.8, 5.2], "RPBE": [0.57, 1.21, 1.5, 3.5, 5.0], "bonds_at_the_saddle": "C–H 1.52 Å", "log10_prefactor": 14.2}, {"step": "C2* → 2 C*", "times": "5/4", "values": "as above"}, {"step": "CH* + C* → CHC*", "times": "5/2", "values": "as above"}, {"step": "CHC* + H* → CH2C*", "times": "5/2", "rev-vdW-DF2": [-0.31, 0.71, 5.9, 7.3, 8.2], "r²SCAN+rVV10": [-0.31, 0.75, 5.5, 6.9, 7.9], "optB88-vdW": [-0.38, 0.73, 5.8, 7.1, 8.1], "RPBE": [-0.53, 0.65, 6.6, 7.9, 8.7], "bonds_at_the_saddle": "C–H 1.56 Å", "log10_prefactor": 13.5}, {"step": "CH2C* + H* → CH2CH*", "times": "5/2", "rev-vdW-DF2": [-0.3, 0.55, 7.5, 8.6, 9.3], "r²SCAN+rVV10": [-0.34, 0.6, 7.0, 8.1, 8.9], "optB88-vdW": [-0.31, 0.57, 7.3, 8.4, 9.1], "RPBE": [-0.37, 0.52, 7.9, 8.8, 9.5], "bonds_at_the_saddle": "C–H 1.73 Å", "log10_prefactor": 13.4}, {"step": "CH2CH* + H* → CH3CH*", "times": "5/2", "rev-vdW-DF2": [-0.4, 0.23, 10.5, 11.0, 11.3], "r²SCAN+rVV10": [-0.44, 0.24, 10.4, 10.8, 11.2], "optB88-vdW": [-0.4, 0.26, 10.2, 10.7, 11.0], "RPBE": [-0.5, 0.18, 11.1, 11.4, 11.6], "bonds_at_the_saddle": "C–H 1.76 Å", "log10_prefactor": 13.0}, {"step": "CH3CH* + H* → C2H5*", "times": "5/2", "rev-vdW-DF2": [0.27, 0.93, 3.4, 5.2, 6.4], "r²SCAN+rVV10": [0.27, 0.95, 3.2, 5.0, 6.2], "optB88-vdW": [0.2, 0.94, 3.2, 5.0, 6.2], "RPBE": [-0.08, 0.86, 4.2, 5.8, 6.9], "bonds_at_the_saddle": "C–H 1.62 Å", "log10_prefactor": 13.3}, {"step": "C2H5* → C2H4* + H*", "times": "5/2", "rev-vdW-DF2": [0.29, 0.63, 7.7, 8.7, 9.4], "r²SCAN+rVV10": [0.32, 0.71, 6.9, 8.0, 8.8], "optB88-vdW": [0.34, 0.65, 7.5, 8.5, 9.2], "RPBE": [0.59, 0.76, 6.4, 7.6, 8.4], "bonds_at_the_saddle": "C–H 1.58 Å", "log10_prefactor": 14.2}, {"step": "C2H4* → C2H4(g)", "times": "5/2", "rev-vdW-DF2": [0.77, 0.77, 8.7, 10.0, 11.0], "r²SCAN+rVV10": [0.85, 0.85, 7.8, 9.3, 10.4], "optB88-vdW": [0.72, 0.72, 9.2, 10.5, 11.4], "RPBE": [0.0, 0.0, 13.0, 13.1, 13.1], "log10_prefactor": 16.8}]}]}, "competing_reactions": {"fastest_steps_of_each_reactant_and_ligand": {"Ti(N(CH3)2)3(Cp)*": [{"step": "Ti(N(CH3)2)3(Cp)* → Ti(cyclo[CCHCHCHCH])(N(CH3)2)3* + H*", "values": "as above"}, {"step": "Ti(N(CH3)2)3(Cp)* → Ti(N(CH3)2)3Cp(g)", "rev-vdW-DF2": [1.19, 1.19, 7.4, 9.5, 10.9], "r²SCAN+rVV10": [1.27, 1.27, 6.5, 8.7, 10.3], "optB88-vdW": [1.34, 1.34, 5.8, 8.1, 9.8], "RPBE": [-0.47, 0.0, 13.0, 13.1, 13.1], "log10_prefactor": 19.9}, {"step": "Ti(N(CH3)2)3(Cp)* → Ti(N(CH3)2)3* + (Cp)*", "rev-vdW-DF2": [-1.64, 0.66, 5.4, 6.6, 7.5], "r²SCAN+rVV10": [-1.59, 0.75, 4.5, 5.9, 6.9], "optB88-vdW": [-1.54, 0.66, 5.4, 6.6, 7.5], "RPBE": [-0.86, 1.24, -0.8, 1.6, 3.2], "bonds_at_the_saddle": "Ti–C 2.48 Å", "log10_prefactor": 12.4}], "SiH3Cl*": [{"step": "SiH3Cl* → SiH2Cl* + H*", "values": "as above"}, {"step": "SiH3Cl* → SiH3* + Cl*", "rev-vdW-DF2": [-0.21, 0.05, 12.3, 12.4, 12.5], "r²SCAN+rVV10": [-0.24, 0.06, 12.2, 12.3, 12.4], "optB88-vdW": [-0.27, 0.04, 12.4, 12.5, 12.5], "RPBE": [-0.29, 0.07, 12.1, 12.2, 12.3], "bonds_at_the_saddle": "Si–Cl 2.67 Å", "log10_prefactor": 12.8}, {"step": "SiH3Cl* → SiH3Cl(g)", "rev-vdW-DF2": [1.45, 1.45, 2.0, 4.6, 6.4], "r²SCAN+rVV10": [1.47, 1.47, 1.8, 4.4, 6.2], "optB88-vdW": [1.34, 1.34, 3.1, 5.5, 7.2], "RPBE": [0.52, 0.52, 11.9, 12.8, 13.1], "log10_prefactor": 17.3}], "N(CH3)2*": [{"step": "N(CH3)2* → CH3NCH2* + H*", "values": "as above"}], "(Cp)*": [{"step": "(Cp)* → cyclo[CCHCHCHCH]* + H*", "rev-vdW-DF2": [-0.05, 1.41, -0.4, 1.9, 3.5], "r²SCAN+rVV10": [-0.07, 1.51, -1.5, 1.0, 2.7], "optB88-vdW": [0.05, 1.56, -2.0, 0.5, 2.4], "RPBE": [0.29, 1.73, -3.8, -0.9, 1.1], "bonds_at_the_saddle": "C–H 1.61 Å", "log10_prefactor": 14.3}]}, "the_precursor_alone": {"about": "One dose and purge of the precursor on the clean face at 400 °C, in rev-vdW-DF2's simulation.", "gases_given_off_less_taken_up_per_nm2": {"H2(g)": 6.8, "Ti(N(CH3)2)3Cp(g)": -0.64, "HCN(g)": 0.076, "CH3NCH2(g)": 0.024, "HN(CH3)2(g)": 0.015}, "left_on_each_nm2": {"C2*": 2.9, "N*": 1.8, "CHCHCHC*": 0.2, "Si*": 0.14, "CHCHC*": 0.13}, "one_of_its_routes": "4 TiSi(s) + Ti(N(CH3)2)3Cp(g) → Ti5Si4(s) + CHCHCHC* + 10 H2(g) + 7/2 C2* + 3 N*", "steps": [{"step": "Ti(N(CH3)2)3Cp(g) → Ti(N(CH3)2)3(Cp)*", "values": "as above"}, {"step": "Ti(N(CH3)2)3(Cp)* → Ti(cyclo[CCHCHCHCH])(N(CH3)2)3* + H*", "values": "as above"}, {"step": "Ti(cyclo[CCHCHCHCH])(N(CH3)2)3* → Ti(N(CH3)2)3* + cyclo[CCHCHCHCH]*", "values": "as above"}, {"step": "Ti(N(CH3)2)3* → Ti(N(CH3)2)2* + N(CH3)2*", "values": "as above"}, {"step": "Ti(N(CH3)2)2* → Ti(CH3NCH2)(N(CH3)2)* + H*", "values": "as above"}, {"step": "Ti(CH3NCH2)(N(CH3)2)* → Ti(N(CH3)2)* + CH3NCH2*", "values": "as above"}, {"step": "cyclo[CCHCHCHCH]* → CHCHCHCHC*", "values": "as above"}, {"step": "CHCHCHCHC* → CHCHCHC* + CH*", "values": "as above"}, {"step": "Ti(N(CH3)2)* → Ti(CH3NCH2)* + H*", "values": "as above"}, {"step": "Ti(CH3NCH2)* → Ti* + CH3NCH2*", "values": "as above"}, {"step": "N(CH3)2* → CH3NCH2* + H*", "values": "as above"}, {"step": "CH3NCH2* → CH3NCH* + H*", "times": "3", "rev-vdW-DF2": [0.25, 0.74, 6.5, 7.7, 8.5], "r²SCAN+rVV10": [0.25, 0.79, 5.9, 7.2, 8.1], "optB88-vdW": [0.21, 0.77, 6.1, 7.4, 8.2], "RPBE": [0.33, 0.79, 5.9, 7.2, 8.1], "bonds_at_the_saddle": "C–H 1.62 Å", "log10_prefactor": 14.1}, {"step": "CH3NCH* → CH3N* + CH*", "times": "3", "rev-vdW-DF2": [-0.82, 0.83, 5.3, 6.7, 7.8], "r²SCAN+rVV10": [-0.94, 0.84, 5.2, 6.6, 7.7], "optB88-vdW": [-0.85, 0.86, 4.9, 6.4, 7.5], "RPBE": [-0.77, 0.94, 4.1, 5.7, 6.9], "bonds_at_the_saddle": "C–N 1.86 Å", "log10_prefactor": 14.0}, {"step": "CH3N* → CH2N* + H*", "times": "3", "rev-vdW-DF2": [0.53, 0.76, 5.7, 6.9, 7.7], "r²SCAN+rVV10": [0.58, 0.83, 5.0, 6.3, 7.2], "optB88-vdW": [0.56, 0.83, 5.0, 6.3, 7.2], "RPBE": [0.72, 0.91, 4.2, 5.6, 6.7], "bonds_at_the_saddle": "C–H 1.82 Å", "log10_prefactor": 13.6}, {"step": "CH2N* → HCN* + H*", "times": "3", "rev-vdW-DF2": [0.5, 1.3, 0.5, 2.7, 4.2], "r²SCAN+rVV10": [0.51, 1.4, -0.6, 1.8, 3.5], "optB88-vdW": [0.59, 1.4, -0.6, 1.8, 3.4], "RPBE": [0.67, 1.41, -0.7, 1.7, 3.4], "bonds_at_the_saddle": "C–H 1.58 Å", "log10_prefactor": 14.1}, {"step": "HCN* → CH* + N*", "times": "3", "rev-vdW-DF2": [-0.57, 0.91, 4.1, 5.7, 6.8], "r²SCAN+rVV10": [-0.67, 0.95, 3.6, 5.3, 6.5], "optB88-vdW": [-0.67, 0.87, 4.4, 6.0, 7.0], "RPBE": [-0.58, 0.9, 4.1, 5.7, 6.9], "bonds_at_the_saddle": "C–N 1.95 Å", "log10_prefactor": 13.6}, {"step": "Ti* → Ti(s)", "values": "as above"}, {"step": "2 H* → H2*", "times": "10", "values": "as above"}, {"step": "H2* → H2(g)", "times": "10", "values": "as above"}, {"step": "5 TiSi(s) → Ti5Si4(s) + Si*", "times": "4/5", "reaction_energy_eV": {"rev-vdW-DF2": 0.77, "r²SCAN+rVV10": 0.93, "optB88-vdW": 0.72, "RPBE": 0.78}}, {"step": "1/2 Ti(s) + Si* → 1/2 TiSi2(s)", "times": "2", "reaction_energy_eV": {"rev-vdW-DF2": -1.04, "r²SCAN+rVV10": -1.15, "optB88-vdW": -0.98, "RPBE": -1.05}}, {"step": "5/6 TiSi2(s) → 1/6 Ti5Si4(s) + Si*", "times": "6/5", "reaction_energy_eV": {"rev-vdW-DF2": 0.4, "r²SCAN+rVV10": 0.43, "optB88-vdW": 0.32, "RPBE": 0.41}}, {"step": "CHC* → C2* + H*", "times": "7", "values": "as above"}, {"step": "C2* → 2 C*", "times": "7/2", "values": "as above"}, {"step": "CH* + C* → CHC*", "times": "7", "values": "as above"}]}, "by_thermodynamics": {"about": "Each reactant's most favourable overall reaction by itself or with the film, whatever its rate, among the calculated solids and this network's gases, by rev-vdW-DF2's free energy at 300 °C.", "Ti(N(CH3)2)3Cp": {"reaction": "26 TiSi(s) + Ti(N(CH3)2)3Cp(g) → 13 TiSi2(s) + 11 TiC(s) + 3 TiN(s) + 23/2 H2(g)", "electronic energy, and free energy at 200, 300 and 400 °C with each gas at 1 bar, in eV": {"rev-vdW-DF2": [-9.34, -17.86, -19.06, -20.28], "r²SCAN+rVV10": [-8.44, -16.96, -18.16, -19.38], "optB88-vdW": [-9.02, -17.53, -18.74, -19.95], "RPBE": [-3.68, -12.2, -13.4, -14.62]}, "agreement": "The functionals agree on the sign at 300 °C, where they differ by up to 5.66 eV, or 33% of its mean size."}, "SiH3Cl": {"reaction": "3/2 TiSi(s) + SiH3Cl(g) → 5/4 TiSi2(s) + 1/4 TiCl4(g) + 3/2 H2(g)", "electronic energy, and free energy at 200, 300 and 400 °C with each gas at 1 bar, in eV": {"rev-vdW-DF2": [-0.41, -0.79, -0.86, -0.93], "r²SCAN+rVV10": [-0.27, -0.65, -0.72, -0.79], "optB88-vdW": [-0.21, -0.6, -0.66, -0.74], "RPBE": [-0.21, -0.59, -0.66, -0.74]}, "agreement": "The functionals agree on the sign at 300 °C, where they differ by up to 0.20 eV, or 28% of its mean size."}}, "decomposition_in_the_gas": {"method": "Single points in Gaussian bases in our DFT code, on PBE0-D3(BJ) structures, for the single steps that a search with the learned potential OrbMol-v2 found likeliest. Saddles have transition-state theory's rates, and bonds that break without one a ceiling, from rejoining at every collision. The rates are for 10 Pa of the vapour in 100 Pa of N2, and are forward ones alone, so less is lost where the products rejoin. Surfaces, chains and routes of several steps aren't counted, and can be far faster. Against 5 measured rates of silanes' and aluminium alkyls' eliminations at high pressure, the rates were off by a mean factor of 18.1 in ωB97M-V, 19.8 in PBE0-D3(BJ) and 86.0 in r²SCAN-D4. As free-energy barriers, in ωB97M-V, 8 differences between them of over 0.2 eV (0.68 on average) were 29% off, and 100% had the right sign. So ωB97M-V missed our pass mark (tenfold, with differences under 50% off and 85% right in sign). No transition metal's rate was checked, nor the slowing at low pressure. These rates aren't in the simulation.", "Ti(N(CH3)2)3Cp": {"fastest_at_400_°C": "Ti(N(CH3)2)3Cp → Ti(CH3NCH2)(N(CH3)2)Cp + HN(CH3)2", "log10 of the calculated channels' forward rate per second at 200, 300 and 400 °C": {"ωB97M-V": [-1.6, 0.9, 2.6], "PBE0-D3(BJ)": [-0.1, 2.1, 3.7], "r²SCAN-D4": [-0.2, 2.0, 3.6], "ωB97M(2)": [-1.1, 1.2, 2.9], "CCSD(T)": [-1.4, 1.0, 2.8]}}, "SiH3Cl": {"fastest_at_400_°C": "SiH3Cl → SiHCl + H2", "log10 of the calculated channels' forward rate per second at 200, 300 and 400 °C": {"ωB97M-V": [-16.1, -11.2, -7.7], "PBE0-D3(BJ)": [-14.9, -10.2, -6.9], "r²SCAN-D4": [-14.4, -9.8, -6.6], "ωB97M(2)": [-17.2, -12.1, -8.5], "CCSD(T)": [-16.5, -11.5, -8.0]}}}}, "simulated_growth": {"about": "Simulated every 25 °C. Growth is the metal's atoms a nm² in the last cycle, and counts from 0.15. It's unlimited, as in chemical vapour deposition, if it's over 30 or if a dose of the precursor by itself still deposits over a quarter as much after 200 to 1,900 s of it, on the shared steps, which lack any traps or routes that this cycle's add. That deposit may then still be changing, by tenfold or more. What one reactant deposits otherwise is named at about that share, and etching is a net loss of the metal. Such rates assume an endless supply of gas. Self-limited growth needn't be saturated, since the cycle may clear the residues that stop a reactant by itself. A window is where growth is self-limited, the metal's share of the deposit is within 9 at.% of the film's, the precursor doesn't go on depositing with its residues, and no foreign solid is named. One is named only if it's favoured at the end of every dose (in unlimited growth, of the precursor's), among the elements and the incomplete set of compounds, nearly all binary, that were calculated. The face also has to hold over one atom a nm² of each of its foreign elements, even if only in whole ligands, so a solid may be favoured within a window too. Of several, the one that gains most for each of its atoms is named, though another may be more stable. All four functionals put every checked deposition from a halide, a carbonyl or RuO4 too far uphill, by about half of its enthalpy's mean size, so a lack of growth, or etching, may be false even where they agree.", "doubt": "The precursor's carbon has no sink in the model's main runs, so any that stays shuts the face, and limits the growth by assumption. A lack of deposition by the precursor alone, or a window's upper end, is therefore no sign that it's stable. In the other limit, if its carbon can also become graphite with no barrier, which may be too easy, the precursor alone first goes on depositing at 400 °C in rev-vdW-DF2. Only bare C atoms and chains become graphite, so any other fragments can jam the face, and delay that by over 100 K.", "rev-vdW-DF2": {"outcomes": {"50 to 200 °C": "no growth of TiSi, with solid SiC favoured", "225 °C": "no growth of TiSi, with solid Si3N4 favoured", "250 to 650 °C": "no growth of TiSi, with solid SiC favoured"}, "°C": [100, 150, 200, 250, 300, 350, 400], "Ti in a cycle": [0, 0, 0, 0, 0, 0, 0], "Si in a cycle": [0, 0.0066, 0, 0, 0, 0, 0], "Ti from the precursor alone, with no sink for its carbon": [0, 0, 0.0082, 0, 0, 0, 0], "Ti from the precursor alone, if its residues can form solids, and its carbon graphite, with no barrier": [0, 0, 0.012, 0.024, 0.072, 0.084, 0.17], "still_changing_in_the_last_cycle": "175, 250 and 450 to 475 °C", "C left in broken ligands by its first dose": [7.8, 9.0, 8.7, 9.1, 7.9, 7.9, 6.9], "at_400_°C_where_the_cycles_give_no_growth": {"left_on_each_nm2": {"Si*": 16, "C2*": 3.6, "N*": 1.1}, "most_limiting_step": "The face is still slowly filling with C, of which the doses remove less than they bring."}}, "r²SCAN+rVV10": {"outcomes": {"50 to 650 °C": "no growth of TiSi, with solid SiC favoured"}, "°C": [100, 150, 200, 250, 300, 350, 400], "Ti in a cycle": [0, 0, 0, 0, 0, 0, 0], "Si in a cycle": [0, 0, 0, 0, 0, 0, 0], "Ti from the precursor alone, with no sink for its carbon": [0, 0, 0.015, 0, 0, 0, 0], "Ti from the precursor alone, if its residues can form solids, and its carbon graphite, with no barrier": [0, 0, 0.015, 0.0086, 0.024, 0.023, 0.019], "C left in broken ligands by its first dose": [6.7, 7.0, 8.7, 7.8, 8.0, 7.8, 7.2], "at_400_°C_where_the_cycles_give_no_growth": {"left_on_each_nm2": {"Si*": 16, "C2*": 3.4, "N*": 1.8}}}, "optB88-vdW": {"outcomes": {"50 to 650 °C": "no growth of TiSi, with solid SiC favoured"}, "°C": [100, 150, 200, 250, 300, 350, 400], "Ti in a cycle": [0, 0, 0, 0, 0, 0, 0], "Si in a cycle": [0, 0, 0, 0, 0, 0, 0], "Ti from the precursor alone, with no sink for its carbon": [0, 0, 0.028, 0, 0, 0, 0], "Ti from the precursor alone, if its residues can form solids, and its carbon graphite, with no barrier": [0, 0, 0.029, 0.019, 0.58, 0.49, 0.94], "C left in broken ligands by its first dose": [7.9, 8.8, 8.8, 8.9, 9.4, 9.0, 7.4], "at_400_°C_where_the_cycles_give_no_growth": {"left_on_each_nm2": {"Si*": 16, "C2*": 3.8, "N*": 0.96}, "most_limiting_step": "None was confirmed. Making CH* + N* → HCN* ten times faster both ways raises the growth a few cycles later from 0.0023 to 0.0066, the most of 4 tried that pile up no residue, but that gain fades. Over the last 20 of 200 more cycles the mean growth is 0.00058 with that haste, and 0.001 without. No other step was followed so long."}}, "RPBE": {"outcomes": {"50 to 650 °C": "no growth of TiSi"}, "°C": [100, 150, 200, 250, 300, 350, 400], "Ti in a cycle": [0, 0, 0, 0, 0, 0, 0], "Si in a cycle": [0, 0, 0, 0, 0, 0, 0], "Ti from the precursor alone, with no sink for its carbon": [0, 0, 0, 0, 0, 0, 0], "Ti from the precursor alone, if its residues can form solids, and its carbon graphite, with no barrier": [0, 0, 0, 0, 0, 0, 0], "C left in broken ligands by its first dose": [0, 0, 0, 0, 0, 0, 0], "at_400_°C_where_the_cycles_give_no_growth": {"left_on_each_nm2": {"Si*": 15}}}, "rev-vdW-DF2, if every adsorbate crowds every other": {"50 to 125 °C": "no growth of TiSi", "150 to 250 °C": "no growth of TiSi, with solid SiC favoured", "275 to 300 °C": "no growth of TiSi, with solid Si3N4 favoured", "325 to 375 °C": "no growth of TiSi, with solid SiC favoured", "400 to 650 °C": "no growth of TiSi"}, "rev-vdW-DF2, if a metal atom can join or leave the film with one halogen, as at a kink": {"50 to 200 °C": "no growth of TiSi, with solid SiC favoured", "225 °C": "no growth of TiSi, with solid Si3N4 favoured", "250 to 650 °C": "no growth of TiSi, with solid SiC favoured"}}, "one_simulated_cycle": {"about": "Cycle 100 of rev-vdW-DF2's simulation at 400 °C, on each nm². Only the largest amounts are given.", "doses": [{"dose": "Ti(N(CH3)2)3Cp", "gases_given_off_less_taken_up": {"H2(g)": 0.0087}, "left_after_its_purge": {"Si*": 16, "C2*": 3.6, "N*": 1.1}, "change_in_solids": {}}, {"dose": "SiH3Cl", "gases_given_off_less_taken_up": {"H2(g)": 0.012, "SiH3Cl(g)": -0.0077}, "left_after_its_purge": {"Si*": 16, "C2*": 3.6, "N*": 1.1}, "change_in_solids": {}}], "atoms_still_piling_up_in_each_cycle": {"C": 0.0063}}, "simulated_window_up_to_400_°C": {"rev-vdW-DF2": "none", "r²SCAN+rVV10": "none", "optB88-vdW": "none", "RPBE": "none", "agreement": "No functional has one.", "rev-vdW-DF2, if every adsorbate crowds every other": "none", "rev-vdW-DF2, if a metal atom can join or leave the film with one halogen, as at a kink": "none"}}